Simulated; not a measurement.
{"series": "A molecule parts over two of the surface's atoms (the etchant: HX; the proton's relay: none; the surface: bare rutile SnO₂(110); the earlier steps: 1 × HX on one O; the atoms to which its halves are drawn: Sn and OH)", "what_changes": "the halogen X", "about": "These values are gathered from the members' own records, and the series may have further members that aren't given here. A pair of members is compared in the methods that have both. The methods disagree on it if two put it in opposite orders, each by more than any stated margin, and it's otherwise too close to tell if one is within that margin. Signs are counted likewise. A percentage is null where the mean size is within the margin. Agreement between methods doesn't show that they're right.", "quantities": [{"quantity": "the largest rise on the whole way from the reactants to the products, any desorption included, in eV", "methods_and_checks": ["Plane-wave PAW DFT on slabs in VASP 6.6.1, with no zero-point terms. A learned potential proposed the structures, r²SCAN+rVV10 converged them, and any other method is a single point on those. This sort of step hasn't been checked against measurements. Where 17 saddles from the same search were set against experiments, mostly for small molecules on silicon and metals, r²SCAN+rVV10's energy from the gas was off by 0.38 eV on average (70% of their mean size), and too low in 16. These checks, and any counts of repeated searches, are from calculations in our DFT code, another code. The quickest 26 of 28 steps that were searched afresh in both codes had the same sort of outcome, though in one a search found only a part of the path. Their r²SCAN+rVV10 barriers and other energies differed by a mean 0.018 eV (under 2%), and by at most 0.05 eV but for two reaction energies (0.13 and 0.28 eV), whose searches probably found different products. The other 2 weren't compared. RPBE has no dispersion term, so can put a state that dispersion binds, as it does a large adsorbed molecule, far too high. The methods' agreement is therefore also counted without it."], "members": [{"member": "F", "note": "A path with no barrier was found. The rise from the adsorbed complex is unknown."}, {"member": "Cl", "note": "No saddle was found. Its own record lists a doubt. In r²SCAN+rVV10 its surface after the step lies 1.01 eV above the lowest product found, so a better way to the gas may need up to that much less.", "r²SCAN+rVV10": 2.27, "HSE06-D3(BJ)": 2.09, "rev-vdW-DF2": 2.01, "RPBE": 1.38}, {"member": "Br", "note": "No saddle was found. Its own record lists a doubt. In r²SCAN+rVV10 its surface after the step lies 0.86 eV above the lowest product found, so a better way to the gas may need up to that much less.", "r²SCAN+rVV10": 2.22, "HSE06-D3(BJ)": 2.06, "rev-vdW-DF2": 1.96, "RPBE": 1.35}], "agreement": {"margin": 0.03, "all methods but RPBE": {"on_each_member's_sign": {"agree": 2, "disagree": 0}, "on_each_pair's_order": {"agree": 0, "disagree": 0, "too_close_to_tell": 1}}, "all methods": {"on_each_member's_sign": {"agree": 2, "disagree": 0}, "on_each_pair's_order": {"agree": 0, "disagree": 0, "too_close_to_tell": 1}}, "HSE06-D3(BJ) against r²SCAN+rVV10": {"on_each_member's_sign": {"agree": 2, "disagree": 0}, "on_each_pair's_order": {"agree": 0, "disagree": 0, "too_close_to_tell": 1}, "mean_difference": -0.17, "mean_absolute_difference_as_percent_of_the_mean_size": 7.6, "mean_absolute_difference_in_changes_between_members_as_percent_of_their_mean_size": 40.0}, "rev-vdW-DF2 against r²SCAN+rVV10": {"on_each_member's_sign": {"agree": 2, "disagree": 0}, "on_each_pair's_order": {"agree": 1, "disagree": 0}, "mean_difference": -0.26, "mean_absolute_difference_as_percent_of_the_mean_size": 11.6, "mean_absolute_difference_in_changes_between_members_as_percent_of_their_mean_size": 0.0}, "RPBE against r²SCAN+rVV10": {"on_each_member's_sign": {"agree": 2, "disagree": 0}, "on_each_pair's_order": {"agree": 0, "disagree": 0, "too_close_to_tell": 1}, "mean_difference": -0.88, "mean_absolute_difference_as_percent_of_the_mean_size": 39.2, "mean_absolute_difference_in_changes_between_members_as_percent_of_their_mean_size": 40.0}}}, {"quantity": "the reaction energy, in eV", "methods_and_checks": ["Plane-wave PAW DFT on slabs in VASP 6.6.1, with no zero-point terms. A learned potential proposed the structures, r²SCAN+rVV10 converged them, and any other method is a single point on those. This sort of step hasn't been checked against measurements. Where 17 saddles from the same search were set against experiments, mostly for small molecules on silicon and metals, r²SCAN+rVV10's energy from the gas was off by 0.38 eV on average (70% of their mean size), and too low in 16. These checks, and any counts of repeated searches, are from calculations in our DFT code, another code. The quickest 26 of 28 steps that were searched afresh in both codes had the same sort of outcome, though in one a search found only a part of the path. Their r²SCAN+rVV10 barriers and other energies differed by a mean 0.018 eV (under 2%), and by at most 0.05 eV but for two reaction energies (0.13 and 0.28 eV), whose searches probably found different products. The other 2 weren't compared. RPBE has no dispersion term, so can put a state that dispersion binds, as it does a large adsorbed molecule, far too high. The methods' agreement is therefore also counted without it."], "members": [{"member": "F", "note": "Its own record lists a doubt. It's to the lowest product found. The path's own is +1.45 eV in r²SCAN+rVV10.", "r²SCAN+rVV10": 0.13, "HSE06-D3(BJ)": 0.18, "rev-vdW-DF2": 0.16, "RPBE": 0.0}, {"member": "Cl", "note": "Its own record lists a doubt. It's to the lowest product found. The path's own is +1.17 eV in r²SCAN+rVV10.", "r²SCAN+rVV10": 0.16, "HSE06-D3(BJ)": 0.02, "rev-vdW-DF2": 0.12, "RPBE": 0.19}, {"member": "Br", "note": "Its own record lists a doubt. It's to the lowest product found. The path's own is +0.97 eV in r²SCAN+rVV10.", "r²SCAN+rVV10": 0.11, "HSE06-D3(BJ)": -0.11, "rev-vdW-DF2": 0.04, "RPBE": 0.18}], "agreement": {"margin": 0.03, "all methods but RPBE": {"on_each_member's_sign": {"agree": 1, "disagree": 1, "too_close_to_tell": 1}, "on_each_pair's_order": {"agree": 1, "disagree": 0, "too_close_to_tell": 2}}, "all methods": {"on_each_member's_sign": {"agree": 0, "disagree": 1, "too_close_to_tell": 2}, "on_each_pair's_order": {"agree": 0, "disagree": 2, "too_close_to_tell": 1}}, "HSE06-D3(BJ) against r²SCAN+rVV10": {"on_each_member's_sign": {"agree": 1, "disagree": 1, "too_close_to_tell": 1}, "on_each_pair's_order": {"agree": 1, "disagree": 0, "too_close_to_tell": 2}, "mean_difference": -0.103, "mean_absolute_difference_as_percent_of_the_mean_size": 102.5, "mean_absolute_difference_in_changes_between_members_as_percent_of_their_mean_size": 540.0}, "rev-vdW-DF2 against r²SCAN+rVV10": {"on_each_member's_sign": {"agree": 3, "disagree": 0}, "on_each_pair's_order": {"agree": 1, "disagree": 0, "too_close_to_tell": 2}, "mean_difference": -0.0267, "mean_absolute_difference_as_percent_of_the_mean_size": 35.0, "mean_absolute_difference_in_changes_between_members_as_percent_of_their_mean_size": 200.0}, "RPBE against r²SCAN+rVV10": {"on_each_member's_sign": {"agree": 2, "disagree": 0, "too_close_to_tell": 1}, "on_each_pair's_order": {"agree": 0, "disagree": 0, "too_close_to_tell": 3}, "mean_difference": -0.01, "mean_absolute_difference_as_percent_of_the_mean_size": 57.5, "mean_absolute_difference_in_changes_between_members_as_percent_of_their_mean_size": 400.0}}}]}